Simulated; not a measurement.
{"material": "amorphous SiO₂/largely crystalline HfO₂ with an oxide layer of 75% Ba and 25% Ag", "family": "dipole layers between amorphous silica and largely crystalline hafnia", "design": {"dopant": "Ba", "codopant": "Ag", "share": 25}, "added_cations_1e14_per_cm2": {"Ag": 1.81, "Ba": 5.44}, "method": "Learned potentials made this structure. NEP89 quenched the two films, and PET-MAD relaxed them, and then, with every mass set to 25 u, melted the middle of the stack at 5000 K, held it at 3200 K for 4.5 ps, cooled it to 1400 K in 9 ps and then to 100 K, and relaxed it. r²SCAN at 500 eV (PAW, Γ point, dipole correction) then relaxed it for up to 12 steps, towards 0.12 eV/Å. Atoms tagged 0 stayed where the potentials put them, and those tagged 2 moved as one body. The undoped stacks' and crystalline oxides' values were calculated beforehand in the DFT code, with the same PAW files. A threshold shift is the vacuum step of a blank, which is the same stack with a layer of HfO₂, less this stack's.", "check_against_measurements": "This method missed its check: for six elements, differences between mean shifts were 0.32 V off, where 0.25 was allowed and predicting no change gives 0.44. That supports a large change's direction, and not its size. The other quantities are unchecked. No measured shift was compared for Ag. No measured shift was compared for Ba.", "limits": "There is no silicon channel, gate metal or fixed charge, and the layer was put at the interface by hand. The potentials have no explicit long-range electrostatics. PET-MAD's energies favour large dipoles more than r²SCAN's do, so it probably exaggerates differences between layers. The slab's free faces can set its gap. The melt's height is fixed by an assumed volume for each oxide, which the added thickness mostly repeats.", "note": "This is one small glass. Its step scatters from glass to glass by 0.6 to 1.2 V, depending on the layer, so only the mean of many is a prediction. A state's shares are as the DFT code divides it among the atoms, and another division would give other shares.", "zero_of_the_shifts": "The blank only adds HfO₂ to HfO₂, which should shift nothing, yet its vacuum step lies 0.26 ± 0.05 V from that of the stack with no layer, for an unknown cause. So the zero of these shifts is unsure by about that much, and those from the blank were mostly more negative than the measured ones.", "threshold_shift_of_all_cells_V": {"mean": -1.365, "standard_error": 0.095, "cells": 126, "mean_from_the_stack_with_no_layer": -1.102}, "r2SCAN": {"vacuum_step_hafnia_less_silica_eV": -0.334, "slab_gap_eV": 3.339, "highest_filled_state_shares": {"O": 0.53, "Si": 0.02, "Hf": 0.0, "Ba": 0.01, "Ag": 0.45}, "lowest_empty_state_shares": {"O": 0.54, "Si": 0.22, "Hf": 0.01, "Ba": 0.03, "Ag": 0.2}, "threshold_shift_V": -1.341, "largest_force_left_eV_per_angstrom": 0.117, "dopants": {"Ag": {"effective_coordination_number": 3.31, "oxygen_bond_angstrom": 2.256, "share_of_its_oxygens_on_Si": 1.0, "share_of_its_oxygens_on_Hf": 0.0}, "Ba": {"effective_coordination_number": 6.16, "oxygen_bond_angstrom": 2.753, "share_of_its_oxygens_on_Si": 0.54, "share_of_its_oxygens_on_Hf": 0.54}}, "Si_O_Si_bridges": 44, "oxygens_on_one_Si": 9, "O_O_bonds": 0}, "structure_from_the_learned_potentials": {"cell_angstrom": [10.5, 10.5, 29.0], "elements": "O O O Si O O O Si Si Si O O O O Si O O O O O O O O O O Si Si O O O Si Si O Si O O Si O O O Si Si Si O Si O O Si O O O O O O O O Si O Si O O Si Si O Si O Si Si O Si O O O Hf O O Hf O O Hf O O O Hf O O Hf Hf Hf O O Hf Hf O O O Hf Hf O O O O O O O Hf O Hf Hf Hf O O O O O O O Hf O O Hf O O Hf O Hf O O O Hf Hf O Hf O O O O O O O O Hf Hf O Ba O O Ba O Ba O Ba O O Ba O Ba Ag Ag", "tags": "100111011010110110000010100110101110001000001010011100100010110000110111221221111112122221112211212222122111121212221111221121111111212112222121111111111111111", "positions_angstrom": [[1.07, 4.446, 14.81], [8.244, 7.063, 5.087], [1.873, 1.411, 6.906], [2.062, 2.64, 11.152], [4.931, 5.997, 10.537], [2.343, 6.266, 10.109], [1.326, 9.439, 7.175], [6.104, 2.946, 11.524], [9.981, 2.722, 9.516], [7.905, 9.722, 8.383], [5.716, 3.085, 9.953], [9.821, 8.393, 6.365], [5.916, 0.153, 13.905], [1.014, 1.686, 14.618], [4.308, 3.884, 6.296], [8.716, 10.163, 12.126], [7.342, 5.759, 9.371], [9.495, 9.501, 8.712], [7.973, 9.884, 5.172], [5.726, 4.216, 5.572], [7.394, 2.097, 5.44], [3.8, 10.243, 7.401], [1.733, 3.228, 12.637], [7.485, 3.846, 7.489], [4.028, 10.402, 12.165], [7.238, 3.66, 5.876], [0.405, 1.994, 6.656], [2.131, 1.041, 11.205], [7.111, 7.055, 11.676], [1.698, 5.361, 7.642], [2.332, 1.227, 15.506], [2.68, 9.256, 8.023], [0.857, 3.087, 10.191], [2.703, 9.833, 11.236], [9.215, 1.539, 10.274], [7.784, 0.582, 7.502], [1.443, 4.853, 6.112], [3.001, 4.612, 5.601], [3.282, 3.573, 10.544], [8.394, 4.509, 5.097], [8.338, 4.94, 8.347], [3.43, 1.327, 7.296], [1.965, 6.646, 8.581], [0.536, 7.417, 8.638], [4.663, 0.899, 13.284], [4.382, 4.26, 7.899], [9.251, 4.158, 9.416], [0.031, 8.687, 7.768], [7.431, 8.528, 7.344], [2.442, 9.714, 9.561], [1.515, 9.126, 12.112], [7.122, 1.704, 11.658], [0.649, 3.451, 6.019], [0.347, 5.81, 5.308], [7.334, 10.128, 9.859], [4.195, 2.248, 6.208], [9.213, 5.822, 5.624], [9.158, 5.789, 7.25], [6.534, 5.822, 10.835], [9.852, 1.128, 5.776], [3.725, 8.282, 11.102], [0.643, 3.189, 13.901], [8.248, 0.815, 5.948], [3.086, 7.684, 7.963], [8.273, 8.459, 5.929], [10.147, 2.132, 8.051], [3.546, 6.656, 11.203], [4.274, 3.337, 9.272], [3.798, 1.894, 8.768], [8.133, 0.632, 11.023], [3.331, 6.244, 12.732], [3.592, 1.345, 14.458], [9.284, 1.108, 21.637], [5.36, 9.945, 22.338], [4.756, 4.242, 17.572], [4.086, 2.802, 23.535], [5.559, 6.265, 22.025], [7.844, 10.353, 19.118], [9.59, 8.039, 21.325], [0.683, 6.156, 18.446], [4.247, 6.459, 15.738], [9.896, 5.935, 19.954], [0.236, 2.491, 20.021], [2.98, 7.828, 23.282], [10.046, 6.754, 16.886], [1.192, 4.478, 21.842], [5.453, 2.732, 21.995], [7.913, 1.065, 23.173], [0.522, 6.474, 21.825], [10.264, 4.322, 17.858], [5.215, 2.782, 19.868], [6.372, 3.005, 17.932], [2.739, 4.481, 23.145], [3.54, 9.783, 23.73], [9.018, 3.916, 21.4], [7.327, 6.686, 20.939], [0.121, 2.676, 22.102], [4.014, 0.963, 19.552], [6.159, 8.214, 22.827], [7.008, 6.053, 23.522], [3.946, 4.385, 21.499], [6.474, 4.451, 21.618], [10.459, 1.313, 17.699], [8.874, 9.586, 23.135], [1.285, 8.423, 22.372], [8.699, 8.025, 16.112], [2.192, 4.823, 18.338], [5.443, 6.282, 17.3], [8.132, 5.028, 19.928], [8.134, 7.687, 22.696], [7.038, 6.71, 16.174], [9.282, 2.735, 23.655], [5.322, 1.022, 17.958], [1.608, 2.811, 23.707], [1.71, 6.237, 23.586], [1.264, 0.819, 22.167], [2.442, 2.335, 16.663], [6.273, 9.776, 18.167], [4.953, 8.174, 17.959], [4.572, 6.226, 19.489], [10.371, 9.915, 21.574], [4.013, 7.855, 21.624], [2.707, 10.026, 19.083], [1.133, 2.947, 18.178], [6.297, 0.122, 23.913], [3.8, 4.321, 19.421], [5.102, 9.688, 20.093], [0.004, 10.059, 19.615], [7.186, 2.729, 16.229], [3.452, 8.052, 19.496], [9.212, 1.298, 19.326], [1.834, 7.908, 17.87], [8.046, 4.379, 23.02], [7.197, 9.412, 16.453], [6.577, 1.004, 21.608], [1.857, 6.875, 20.187], [10.073, 9.428, 16.467], [6.807, 2.818, 23.503], [9.438, 6.111, 23.032], [3.963, 1.006, 21.659], [4.164, 6.093, 23.544], [0.978, 9.827, 17.764], [2.839, 1.202, 23.306], [2.734, 2.505, 19.423], [8.242, 0.884, 14.78], [4.978, 2.449, 12.624], [7.956, 2.874, 19.2], [8.89, 4.651, 15.688], [8.916, 7.83, 14.22], [1.934, 7.551, 15.007], [6.668, 4.451, 11.812], [5.967, 7.983, 13.946], [2.179, 10.238, 16.1], [9.582, 3.032, 13.647], [9.684, 7.816, 11.734], [7.028, 5.062, 18.269], [3.713, 4.238, 14.51], [0.321, 0.394, 12.836], [5.655, 8.955, 10.546]]}, "structure_after_r2SCAN": {"cell_angstrom": [10.5, 10.5, 29.0], "elements": "O O O Si O O O Si Si Si O O O O Si O O O O O O O O O O Si Si O O O Si Si O Si O O Si O O O Si Si Si O Si O O Si O O O O O O O O Si O Si O O Si Si O Si O Si Si O Si O O O Hf O O Hf O O Hf O O O Hf O O Hf Hf Hf O O Hf Hf O O O Hf Hf O O O O O O O Hf O Hf Hf Hf O O O O O O O Hf O O Hf O O Hf O Hf O O O Hf Hf O Hf O O O O O O O O Hf Hf O Ba O O Ba O Ba O Ba O O Ba O Ba Ag Ag", "tags": "100111011010110110000010100110101110001000001010011100100010110000110111221221111112122221112211212222122111121212221111221121111111212112222121111111111111111", "positions_angstrom": [[1.171, 4.568, 14.719], [8.244, 7.063, 5.087], [1.873, 1.411, 6.906], [2.142, 2.737, 11.079], [4.995, 6.078, 10.458], [2.372, 6.285, 10.097], [1.326, 9.439, 7.175], [6.275, 3.048, 11.387], [10.058, 2.74, 9.514], [7.905, 9.722, 8.383], [5.836, 3.099, 9.827], [9.821, 8.393, 6.365], [6.009, 0.31, 13.705], [1.065, 1.832, 14.396], [4.308, 3.884, 6.296], [8.771, 10.163, 12.113], [7.39, 5.854, 9.305], [9.495, 9.501, 8.712], [7.973, 9.884, 5.172], [5.726, 4.216, 5.572], [7.394, 2.097, 5.44], [3.8, 10.243, 7.401], [1.836, 3.426, 12.508], [7.485, 3.846, 7.489], [4.21, 10.529, 11.885], [7.238, 3.66, 5.876], [0.405, 1.994, 6.656], [2.179, 1.135, 11.186], [7.164, 7.19, 11.586], [1.698, 5.361, 7.642], [2.447, 1.391, 15.195], [2.68, 9.256, 8.023], [0.971, 3.179, 10.062], [2.787, 9.932, 11.156], [9.453, 1.494, 10.325], [7.784, 0.582, 7.502], [1.443, 4.853, 6.112], [3.001, 4.612, 5.601], [3.401, 3.628, 10.502], [8.394, 4.509, 5.097], [8.338, 4.94, 8.347], [3.43, 1.327, 7.296], [1.965, 6.646, 8.581], [0.536, 7.417, 8.638], [4.785, 1.045, 13.04], [4.382, 4.26, 7.899], [9.216, 4.12, 9.428], [0.031, 8.687, 7.768], [7.431, 8.528, 7.344], [2.381, 9.783, 9.525], [1.708, 9.198, 12.144], [7.325, 1.841, 11.564], [0.649, 3.451, 6.019], [0.347, 5.81, 5.308], [7.403, 10.216, 9.854], [4.195, 2.248, 6.208], [9.213, 5.822, 5.624], [9.158, 5.789, 7.25], [6.598, 5.944, 10.763], [9.852, 1.128, 5.776], [3.784, 8.361, 10.929], [0.737, 3.368, 13.738], [8.248, 0.815, 5.948], [3.086, 7.684, 7.963], [8.273, 8.459, 5.929], [10.147, 2.132, 8.051], [3.616, 6.743, 11.112], [4.351, 3.324, 9.24], [3.798, 1.894, 8.768], [8.262, 0.665, 11.002], [3.421, 6.394, 12.649], [3.637, 1.499, 14.096], [9.554, 1.329, 21.216], [5.63, 10.165, 21.917], [4.938, 4.456, 17.183], [4.356, 3.023, 23.115], [5.829, 6.486, 21.604], [8.068, 10.571, 18.646], [9.857, 8.276, 20.902], [0.907, 6.402, 18.136], [4.439, 6.658, 15.437], [10.216, 6.12, 19.686], [0.476, 2.7, 19.604], [3.25, 8.048, 22.861], [9.916, 7.113, 16.986], [1.462, 4.699, 21.422], [5.723, 2.952, 21.574], [8.184, 1.286, 22.753], [0.792, 6.695, 21.404], [10.37, 4.588, 17.603], [5.42, 3.002, 19.449], [6.552, 3.237, 17.552], [3.01, 4.702, 22.724], [3.811, 10.003, 23.31], [9.26, 4.101, 20.971], [7.618, 6.874, 20.502], [0.391, 2.897, 21.681], [4.211, 1.194, 19.129], [6.429, 8.434, 22.406], [7.278, 6.273, 23.102], [4.216, 4.606, 21.079], [6.744, 4.671, 21.198], [10.611, 1.551, 17.286], [9.144, 9.807, 22.715], [1.555, 8.643, 21.952], [8.925, 8.243, 15.756], [2.376, 5.025, 17.899], [5.662, 6.499, 16.956], [8.468, 5.214, 19.45], [8.405, 7.907, 22.276], [7.199, 6.985, 15.751], [9.552, 2.956, 23.234], [5.529, 1.255, 17.527], [1.879, 3.032, 23.287], [1.98, 6.457, 23.166], [1.534, 1.04, 21.746], [2.647, 2.524, 16.307], [6.474, 10.015, 17.727], [5.173, 8.42, 17.528], [4.796, 6.452, 19.042], [10.641, 10.136, 21.153], [4.283, 8.076, 21.203], [2.92, 10.236, 18.656], [1.29, 3.189, 17.782], [6.567, 0.343, 23.492], [3.979, 4.546, 19.016], [5.324, 9.92, 19.653], [0.223, 10.282, 19.196], [7.267, 3.043, 15.798], [3.717, 8.296, 19.09], [9.423, 1.508, 18.941], [2.005, 8.104, 17.45], [8.316, 4.599, 22.6], [7.406, 9.646, 16.009], [6.847, 1.224, 21.188], [2.145, 7.082, 19.779], [10.316, 9.651, 15.958], [7.077, 3.038, 23.083], [9.708, 6.332, 22.612], [4.233, 1.226, 21.239], [4.435, 6.314, 23.124], [1.155, 9.982, 17.372], [3.109, 1.422, 22.885], [2.938, 2.729, 18.99], [8.367, 1.179, 14.55], [5.125, 2.58, 12.44], [8.172, 3.077, 18.769], [9.011, 4.958, 15.389], [9.597, 7.576, 14.05], [1.928, 7.753, 14.556], [6.799, 4.558, 11.672], [5.865, 8.19, 13.817], [2.389, 10.405, 15.771], [9.691, 3.286, 13.394], [9.794, 7.807, 11.593], [7.238, 5.268, 17.854], [3.853, 4.366, 14.474], [0.387, 0.384, 12.79], [5.75, 9.006, 10.502]]}, "run_times": ["melt and quench of 2 cells with the learned potential PET-MAD, 64 runs (159 atoms): 2,078 to 5,082 s each on 4 vCPUs (AMD EPYC, Intel Xeon).", "r²SCAN relaxation, 126 runs (159 atoms): 127 to 819 s each on 16 vCPUs (AMD EPYC, Intel Xeon).", "HSE06 single point, 4 runs (159 atoms): 568 to 1,014 s each on 16 vCPUs (AMD EPYC, Intel Xeon)."]}